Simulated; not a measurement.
{"formula": "Ta4Cu3", "space_group": "P6/mmm", "property": "plasma frequency and Fermi velocity", "method": {"name": "r²SCAN", "program": "The DFT code and BoltzTraP2 26.3.1", "known_error": "In our tests on 28 metals, its plasma frequencies missed the measured ones by 13% in the median and were mostly too high, most of all in the magnets Fe and FeSn, at 1.7 and 2.6 times the measured."}, "notes": ["BoltzTraP2 interpolated the bands from 980 irreducible k-points. The sums over the Fermi surface are at 300 K, without spin–orbit coupling. The plasma frequency is Drude's, unscreened. All electrons are taken to have one mean free path λ, which isn't calculated. Correlations that make electrons heavier are left out."], "structure": {"cell": {"a": 4.926, "c": 5.043}, "sites": [["Ta", "2c", "1/3", "2/3", 0], ["Ta", "2e", 0, 0, 0.2425], ["Cu", "3g", 0.5, 0, 0.5]], "relaxed_in": "r²SCAN", "starting_structure": "a calculated one from the Alexandria database"}, "values": {"plasma_frequency_eV": 3.94, "rms_fermi_velocity_1e5_m_per_s": 3.66, "resistivity_times_mean_free_path_1e-16_ohm_m2": 12.8, "lowest_plasma_frequency_eV": 3.36, "highest_plasma_frequency_eV": 4.91, "resistivity_times_mean_free_path_along_best_axis_1e-16_ohm_m2": 9.64, "resistivity_times_mean_free_path_along_worst_axis_1e-16_ohm_m2": 15.4}, "ground_state": {"method": "r²SCAN", "program": "dft", "energy_above_hull_meV_per_atom": 25, "magnetic_order": "none"}, "notes_on_the_results": {"notes": ["The plasma frequency is 3.36 eV in the ab plane and 4.91 along c, with a root mean square of 3.94. On their own k-mesh, these sums have 0.67 states per eV and atom at the Fermi level.", "The resistivity times λ is 15.4 × 10⁻¹⁶ Ω m² in the ab plane and 9.64 along c, with a harmonic mean of 12.8."]}, "run_times": {"this_property": ["r²SCAN single point with band energies, 2 runs (7 atoms, 8×8×8 k-mesh): 14 s (bands at 147 k-points) and 15 s (bands at 70 k-points) on 4 vCPUs (AMD EPYC).", "r²SCAN single point with band energies, 5 runs (7 atoms, 8×8×8 k-mesh): from 9 s (bands at 400 k-points) to 22 s (bands at 980 k-points) on 16 vCPUs (AMD EPYC), summing to 61 s.", "BoltzTraP2, band interpolation and Boltzmann transport, 4 runs (7 atoms, 6 bands): from 5 s (70 irreducible k-points) to 14 s (980 irreducible k-points) on 4 vCPUs (AMD EPYC), summing to 35 s.", "Together these used 21 vCPU-minutes."]}}